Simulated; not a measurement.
{"material": "amorphous SiO₂/largely crystalline HfO₂ with an oxide layer of 75% Ge and 25% Dy", "family": "dipole layers between amorphous silica and largely crystalline hafnia", "design": {"dopant": "Dy", "codopant": "Ge", "share": 75}, "added_cations_1e14_per_cm2": {"Dy": 1.81, "Ge": 5.44}, "method": "Learned potentials made this structure. NEP89 quenched the two films, and PET-MAD relaxed them, and then, with every mass set to 25 u, melted the middle of the stack at 5000 K, held it at 3200 K for 4.5 ps, cooled it to 1400 K in 9 ps and then to 100 K, and relaxed it. r²SCAN in our DFT code at 500 eV (PAW, Γ point, dipole correction) then relaxed it for up to 12 steps, towards 0.12 eV/Å. Atoms tagged 0 stayed where the potentials put them, and those tagged 2 moved as one body. The undoped stacks' and crystalline oxides' values were calculated beforehand in our DFT code, with the same PAW files. A threshold shift is the vacuum step of a blank, which is the same stack with a layer of HfO₂, less this stack's. The learned potential is poor for open 4f shells, so it melted Y in place of Dy, and only the DFT relaxation tells the two apart. There Dy is trivalent, with its 4f electrons held in the core, so their levels are left out of the gap.", "check_against_measurements": "This method missed its check: for six elements, differences between mean shifts were 0.32 V off, where 0.25 was allowed and predicting no change gives 0.44. That supports a large change's direction, and not its size. The other quantities are unchecked. Measured with Dy alone, in other stacks: about −0.25 V from a 1 nm cap, of which an unknown share reached the interface (Van Elshocht et al., Journal of Vacuum Science and Technology B 27, 209, 2009). No measured shift was compared for Ge.", "limits": "There is no silicon channel, gate metal or fixed charge, and the layer was put at the interface by hand. The potentials have no explicit long-range electrostatics. PET-MAD's energies favour large dipoles more than r²SCAN's do, so it probably exaggerates differences between layers. The slab's free faces can set its gap. The melt's height is fixed by an assumed volume for each oxide, which the added thickness mostly repeats.", "note": "This is one small glass. Its step scatters from glass to glass by 0.6 to 1.2 V, depending on the layer, so only the mean of many is a prediction. A state's shares are as our DFT code divides it among the atoms, and another division would give other shares.", "caution": "Some of these results are doubtful; see the notes after them.", "zero_of_the_shifts": "The blank only adds HfO₂ to HfO₂, which should shift nothing, yet its vacuum step lies 0.26 ± 0.05 V from that of the stack with no layer, for an unknown cause. So the zero of these shifts is unsure by about that much, and those from the blank were mostly more negative than the measured ones. This layer's mean shift is negative from the blank and positive from the stack with no layer, so the calculation doesn't show which way it moves a threshold.", "threshold_shift_of_all_cells_V": {"mean": -0.14, "standard_error": 0.072, "cells": 127, "mean_from_the_stack_with_no_layer": 0.128}, "r2SCAN": {"vacuum_step_hafnia_less_silica_eV": -1.697, "slab_gap_eV": 4.003, "highest_filled_state_shares": {"Si": 0.0, "O": 0.95, "Hf": 0.05, "Ge": 0.0, "Dy": 0.0}, "lowest_empty_state_shares": {"Si": 0.0, "O": 0.46, "Hf": 0.44, "Ge": 0.1, "Dy": 0.0}, "threshold_shift_V": 1.076, "largest_force_left_eV_per_angstrom": 0.075, "dopants": {"Dy": {"effective_coordination_number": 5.38, "oxygen_bond_angstrom": 2.234, "share_of_its_oxygens_on_Si": 0.5, "share_of_its_oxygens_on_Hf": 0.58}, "Ge": {"effective_coordination_number": 4.01, "oxygen_bond_angstrom": 1.767, "share_of_its_oxygens_on_Si": 0.33, "share_of_its_oxygens_on_Hf": 0.48}}, "Si_O_Si_bridges": 42, "oxygens_on_one_Si": 12, "O_O_bonds": 0}, "structure_from_the_learned_potentials": {"cell_angstrom": [10.5, 10.5, 30.0], "elements": "Si O O Si Si O O O O Si O O O Si O Si O Si O O O O Si O Si Si Si Si O O Si O O O Si Si Si Si O O O O Si O O O Si O O O O O O O O Si O O O O O O O O O Si O Si O Si O Si O O O Hf O O Hf O Hf Hf Hf O O Hf Hf O Hf O O O Hf O Hf O O O O O Hf Hf O O Hf O Hf O O O O O O Hf Hf O O Hf O O O O O Hf O Hf O O O Hf O Hf O O O Hf Hf O O Hf O O O O Ge O Ge O Dy O Ge Ge Dy Ge O O O Ge O O O O O O O O O", "tags": "01111010111010101101110001110011001101001000010100111111110111100010000121221121212121122221121111212221221111211112212212112222221221121211212111111111111111111111111", "positions_angstrom": [[6.169, 8.598, 8.857], [0.388, 10.218, 12.223], [9.767, 3.171, 10.012], [9.675, 9.998, 11.199], [8.098, 5.284, 16.0], [3.147, 6.063, 7.098], [0.765, 3.79, 14.763], [7.966, 6.501, 6.354], [5.407, 8.233, 10.221], [7.948, 8.163, 12.493], [8.808, 4.973, 14.561], [3.481, 0.656, 8.517], [6.178, 4.306, 13.394], [1.668, 5.991, 7.788], [6.36, 8.13, 12.747], [1.436, 3.488, 6.489], [2.096, 9.848, 17.214], [1.783, 3.136, 15.88], [7.749, 8.847, 9.048], [3.195, 2.602, 15.082], [4.982, 1.095, 10.545], [1.343, 7.361, 11.978], [9.06, 3.06, 6.834], [9.16, 4.525, 7.479], [2.323, 1.757, 8.705], [9.401, 4.164, 11.213], [6.27, 4.536, 11.818], [1.351, 6.177, 10.795], [2.502, 4.258, 5.476], [5.231, 5.897, 5.698], [8.832, 7.869, 9.753], [7.801, 4.425, 11.228], [0.892, 1.212, 9.227], [1.892, 6.64, 9.268], [5.34, 7.506, 11.649], [9.734, 3.675, 14.236], [6.396, 6.218, 6.842], [2.707, 6.708, 12.661], [6.425, 4.864, 7.779], [9.197, 1.808, 7.868], [8.733, 7.816, 13.866], [5.918, 7.503, 7.697], [6.14, 3.351, 7.202], [2.119, 2.193, 7.153], [5.834, 2.175, 8.271], [2.946, 2.69, 9.942], [3.899, 4.96, 6.125], [0.864, 8.798, 14.88], [10.445, 3.09, 5.894], [4.702, 3.563, 6.453], [2.857, 6.267, 14.212], [2.603, 5.419, 11.606], [10.426, 5.41, 10.895], [9.773, 3.467, 12.642], [5.708, 5.982, 11.395], [4.114, 2.372, 11.073], [5.197, 3.55, 11.11], [9.116, 0.727, 10.336], [7.493, 2.953, 6.319], [3.52, 1.991, 12.553], [8.282, 7.246, 11.174], [10.088, 8.801, 10.165], [9.038, 2.497, 15.15], [9.209, 6.753, 8.686], [0.376, 6.528, 6.867], [5.028, 0.92, 8.936], [8.343, 9.65, 12.042], [9.854, 1.72, 9.35], [5.696, 10.062, 8.436], [9.309, 6.097, 7.237], [1.32, 4.409, 7.848], [3.124, 1.331, 13.981], [7.432, 10.204, 22.707], [5.673, 8.845, 20.878], [2.178, 2.468, 24.472], [5.682, 3.84, 22.997], [0.216, 6.735, 18.468], [0.284, 9.284, 18.86], [3.934, 6.424, 24.1], [7.077, 0.699, 19.716], [2.182, 3.838, 22.999], [5.532, 10.042, 19.09], [9.181, 9.09, 23.0], [9.229, 10.466, 14.526], [5.684, 5.278, 24.523], [7.558, 2.48, 20.39], [0.332, 7.749, 20.349], [7.43, 7.678, 22.515], [0.434, 6.425, 24.1], [0.429, 7.677, 22.515], [9.182, 7.72, 24.473], [5.63, 6.257, 20.405], [0.808, 8.459, 16.85], [5.684, 0.028, 24.522], [1.906, 5.512, 18.373], [9.29, 4.925, 17.054], [1.966, 6.406, 20.335], [9.191, 3.725, 20.909], [2.179, 7.718, 24.475], [9.251, 8.74, 16.779], [2.181, 9.089, 23.001], [7.434, 6.425, 24.099], [3.926, 7.677, 22.516], [1.428, 1.11, 19.924], [0.432, 1.176, 24.097], [0.432, 10.203, 22.709], [0.526, 2.673, 20.418], [7.397, 6.237, 18.691], [5.166, 10.493, 17.192], [3.928, 8.755, 19.01], [0.428, 2.427, 22.513], [9.15, 6.515, 20.626], [8.421, 0.792, 17.113], [9.074, 5.2, 19.127], [7.268, 7.51, 20.352], [9.182, 0.028, 24.523], [3.925, 2.427, 22.514], [5.632, 5.118, 18.256], [0.434, 4.954, 22.71], [2.182, 0.027, 24.524], [4.614, 3.453, 18.645], [5.679, 2.47, 24.468], [2.088, 8.914, 20.833], [3.873, 7.291, 20.392], [2.185, 5.277, 24.524], [3.932, 1.176, 24.098], [9.179, 2.47, 24.469], [3.932, 4.953, 22.71], [5.68, 7.719, 24.471], [9.182, 3.841, 22.997], [9.42, 1.579, 19.481], [7.433, 1.176, 24.096], [3.931, 10.203, 22.71], [0.384, 4.044, 18.922], [3.843, 6.033, 18.707], [5.681, 9.091, 22.999], [2.347, 10.134, 19.143], [7.427, 2.429, 22.512], [5.659, 3.202, 20.915], [8.815, 10.115, 18.84], [9.183, 5.278, 24.523], [9.056, 9.051, 20.738], [7.433, 4.956, 22.707], [0.999, 2.041, 16.734], [8.17, 8.29, 15.47], [7.213, 8.862, 18.748], [5.143, 9.84, 15.601], [2.288, 4.291, 16.863], [5.399, 3.514, 15.12], [4.172, 0.173, 14.399], [4.085, 2.698, 20.191], [3.629, 6.743, 15.732], [9.598, 2.653, 17.374], [0.382, 10.181, 13.968], [7.478, 6.78, 15.986], [4.715, 5.498, 16.286], [2.503, 3.469, 20.675], [8.005, 0.927, 15.365], [6.46, 1.606, 15.062], [6.948, 9.603, 15.3], [4.068, 0.946, 19.744], [1.584, 0.934, 14.147], [2.207, 6.955, 16.799], [7.612, 3.719, 18.876], [4.562, 8.196, 15.572], [6.864, 4.34, 16.496], [3.903, 7.723, 12.321]]}, "structure_after_r2SCAN": {"cell_angstrom": [10.5, 10.5, 30.0], "elements": "Si O O Si Si O O O O Si O O O Si O Si O Si O O O O Si O Si Si Si Si O O Si O O O Si Si Si Si O O O O Si O O O Si O O O O O O O O Si O O O O O O O O O Si O Si O Si O Si O O O Hf O O Hf O Hf Hf Hf O O Hf Hf O Hf O O O Hf O Hf O O O O O Hf Hf O O Hf O Hf O O O O O O Hf Hf O O Hf O O O O O Hf O Hf O O O Hf O Hf O O O Hf Hf O O Hf O O O O Ge O Ge O Dy O Ge Ge Dy Ge O O O Ge O O O O O O O O O", "tags": "01111010111010101101110001110011001101001000010100111111110111100010000121221121212121122221121111212221221111211112212212112222221221121211212111111111111111111111111", "positions_angstrom": [[6.169, 8.598, 8.857], [0.435, 10.307, 12.142], [9.824, 3.199, 9.958], [9.686, 10.037, 11.169], [8.281, 5.56, 15.758], [3.147, 6.063, 7.098], [0.926, 4.025, 14.733], [7.966, 6.501, 6.354], [5.439, 8.305, 10.248], [8.04, 8.173, 12.472], [8.99, 5.165, 14.348], [3.481, 0.656, 8.517], [6.166, 4.438, 13.309], [1.668, 5.991, 7.788], [6.464, 8.029, 12.76], [1.436, 3.488, 6.489], [2.271, 10.141, 17.059], [1.944, 3.403, 15.877], [7.749, 8.847, 9.048], [3.288, 2.775, 15.054], [4.965, 1.108, 10.543], [1.404, 7.412, 11.942], [9.06, 3.06, 6.834], [9.16, 4.525, 7.479], [2.323, 1.757, 8.705], [9.48, 4.194, 11.156], [6.327, 4.573, 11.728], [1.39, 6.204, 10.79], [2.502, 4.258, 5.476], [5.231, 5.897, 5.698], [8.86, 7.893, 9.732], [7.881, 4.418, 11.23], [0.892, 1.212, 9.227], [1.892, 6.64, 9.268], [5.426, 7.494, 11.626], [9.932, 3.85, 14.124], [6.396, 6.218, 6.842], [2.749, 6.744, 12.64], [6.425, 4.864, 7.779], [9.197, 1.808, 7.868], [8.92, 7.953, 13.812], [5.918, 7.503, 7.697], [6.14, 3.351, 7.202], [2.119, 2.193, 7.153], [5.834, 2.175, 8.271], [2.97, 2.73, 9.896], [3.899, 4.96, 6.125], [1.049, 8.937, 14.782], [10.445, 3.09, 5.894], [4.702, 3.563, 6.453], [2.888, 6.381, 14.211], [2.62, 5.43, 11.62], [10.46, 5.464, 10.842], [9.974, 3.523, 12.558], [5.789, 5.999, 11.217], [4.153, 2.442, 11.018], [5.293, 3.564, 11.002], [9.088, 0.775, 10.35], [7.493, 2.953, 6.319], [3.552, 2.193, 12.512], [8.378, 7.255, 11.166], [10.102, 8.859, 10.118], [9.24, 2.696, 15.05], [9.209, 6.753, 8.686], [0.376, 6.528, 6.867], [5.028, 0.92, 8.936], [8.353, 9.675, 12.003], [9.854, 1.72, 9.35], [5.696, 10.062, 8.436], [9.309, 6.097, 7.237], [1.32, 4.409, 7.848], [3.199, 1.524, 13.939], [7.633, 10.781, 22.534], [5.9, 9.416, 20.729], [2.379, 3.046, 24.3], [5.883, 4.417, 22.824], [0.486, 7.062, 18.371], [0.479, 9.655, 18.709], [4.135, 7.001, 23.927], [7.281, 1.174, 19.555], [2.383, 4.416, 22.827], [5.764, 10.473, 18.928], [9.382, 9.667, 22.827], [9.371, 10.612, 14.445], [5.886, 5.856, 24.35], [7.761, 2.958, 20.221], [0.569, 8.188, 20.21], [7.631, 8.255, 22.343], [0.635, 7.002, 23.927], [0.63, 8.254, 22.342], [9.383, 8.297, 24.3], [5.855, 6.834, 20.629], [1.01, 8.699, 16.769], [5.885, 0.606, 24.35], [2.207, 5.776, 18.363], [9.462, 5.349, 16.856], [2.214, 6.842, 20.232], [9.392, 4.229, 20.731], [2.38, 8.296, 24.302], [9.449, 8.928, 16.664], [2.382, 9.666, 22.828], [7.635, 7.002, 23.926], [4.128, 8.254, 22.344], [1.644, 1.462, 19.926], [0.633, 1.753, 23.925], [0.633, 10.78, 22.536], [0.734, 3.067, 20.226], [7.488, 6.59, 18.634], [5.331, 10.81, 17.012], [4.155, 9.164, 18.874], [0.629, 3.004, 22.34], [9.352, 7.019, 20.441], [8.615, 1.085, 17.003], [9.3, 5.682, 18.94], [7.439, 7.956, 20.261], [9.383, 0.605, 24.35], [4.126, 3.004, 22.341], [5.924, 5.402, 17.922], [0.635, 5.531, 22.537], [2.384, 0.605, 24.351], [4.983, 3.676, 18.219], [5.88, 3.047, 24.296], [2.306, 9.373, 20.665], [4.114, 7.725, 20.283], [2.386, 5.854, 24.352], [4.133, 1.753, 23.925], [9.38, 3.047, 24.296], [4.133, 5.53, 22.537], [5.881, 8.297, 24.298], [9.383, 4.418, 22.824], [9.633, 2.013, 19.361], [7.634, 1.754, 23.923], [4.132, 10.78, 22.537], [0.537, 4.437, 18.743], [4.209, 6.275, 18.689], [5.882, 9.668, 22.826], [2.567, 10.559, 18.967], [7.628, 3.006, 22.34], [5.845, 3.73, 20.645], [9.034, 10.531, 18.774], [9.384, 5.856, 24.35], [9.306, 9.574, 20.636], [7.634, 5.533, 22.534], [1.137, 2.372, 16.786], [8.342, 8.529, 15.38], [7.444, 9.281, 18.626], [5.292, 10.056, 15.472], [2.535, 4.572, 16.798], [5.51, 3.629, 15.07], [4.314, 0.41, 14.291], [4.349, 3.156, 19.807], [3.782, 6.966, 15.615], [9.668, 3.05, 17.254], [0.514, 10.304, 13.879], [7.577, 7.015, 15.831], [4.929, 5.753, 16.113], [2.773, 3.976, 20.17], [8.195, 1.147, 15.259], [6.667, 1.831, 14.908], [7.1, 9.816, 15.214], [4.273, 1.384, 19.51], [1.667, 1.093, 14.083], [2.476, 7.228, 16.793], [7.899, 4.095, 18.638], [4.683, 8.429, 15.401], [7.101, 4.549, 16.257], [3.992, 7.693, 12.301]]}, "notes_on_the_results": {"known_limit": "Where our DFT code holds a lanthanide's 4f shell in the core, it uses pslibrary's PAW files with an added f projector. That projector was set by agreement with VASP, so a repeat in VASP isn't wholly independent. "}, "run_times": ["melt and quench of 2 cells with the learned potential PET-MAD, 64 runs (167 atoms): 2,056 to 4,812 s each on 4 vCPUs (AMD EPYC, Intel Xeon).", "r²SCAN relaxation in our DFT code, 127 runs (167 atoms): 103 to 2,742 s each on 16 vCPUs (AMD EPYC, Intel Xeon).", "HSE06 single point in our DFT code, 4 runs (167 atoms): 572 to 2,752 s each on 16 vCPUs (AMD EPYC, Intel Xeon)."]}